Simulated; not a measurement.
{"formula": "YNi4Sb2", "space_group": "P4_2/mnm", "property": "plasma frequency and Fermi velocity", "method": {"name": "r²SCAN", "program": "The DFT code and BoltzTraP2 26.3.1", "known_error": "In our tests on 28 metals, its plasma frequencies missed the measured ones by 13% in the median and were mostly too high, most of all in the magnets Fe and FeSn, at 1.7 and 2.6 times the measured."}, "notes": ["BoltzTraP2 interpolated the bands from 240 irreducible k-points. The sums over the Fermi surface are at 300 K, without spin–orbit coupling. The plasma frequency is Drude's, unscreened. All electrons are taken to have one mean free path λ, which isn't calculated. Correlations that make electrons heavier are left out."], "structure": {"cell": {"a": 7.494, "c": 4.01}, "sites": [["Y", "2a", 0, 0, 0], ["Ni", "8i", 0.1375, 0.592, 0], ["Sb", "4f", 0.2824, 0.2824, 0]], "relaxed_in": "r²SCAN", "starting_structure": "a calculated one from the Alexandria database"}, "values": {"plasma_frequency_eV": 2.85, "rms_fermi_velocity_1e5_m_per_s": 2.72, "resistivity_times_mean_free_path_1e-16_ohm_m2": 18.5, "lowest_plasma_frequency_eV": 2.41, "highest_plasma_frequency_eV": 3.57, "resistivity_times_mean_free_path_along_best_axis_1e-16_ohm_m2": 12.7, "resistivity_times_mean_free_path_along_worst_axis_1e-16_ohm_m2": 24.0}, "ground_state": {"method": "r²SCAN", "program": "dft", "energy_above_hull_meV_per_atom": 87, "magnetic_order": "none"}, "notes_on_the_results": {"notes": ["The plasma frequency is 2.41 eV in the ab plane and 3.57 along c, with a root mean square of 2.85. On their own k-mesh, these sums have 0.68 states per eV and atom at the Fermi level.", "The resistivity times λ is 24.0 × 10⁻¹⁶ Ω m² in the ab plane and 12.7 along c, with a harmonic mean of 18.5."]}, "run_times": {"this_property": ["r²SCAN single point with band energies (14 atoms, 192 k-points, bands at 48 k-points): 39 s on 4 vCPUs (Intel Xeon).", "r²SCAN single point with band energies, 4 runs (14 atoms, 192 k-points): from 19 s (bands at 240 k-points) to 61 s (bands at 320 k-points) on 16 vCPUs (Intel Xeon), summing to 2.5 min.", "BoltzTraP2, band interpolation and Boltzmann transport, 3 runs (14 atoms, 9 bands): from 3 s (48 irreducible k-points) to 3 s (240 irreducible k-points) on 4 vCPUs (AMD EPYC), summing to 9 s.", "Together these used 43 vCPU-minutes."]}}